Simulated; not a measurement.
{"formula": "NaYIn2Br6", "space_group": "R3", "property": "relaxed structure and formation energy", "method": {"name": "r²SCAN+rVV10", "program": "dft"}, "notes": ["A learned potential took the relaxation's first steps, and DFT finished it. No distortion of lower symmetry was looked for, except any that an order of spins or orbitals brings, so the crystal may be unstable against one.", "The hull is built from a list of measured and predicted phases of these elements, in the same method. Most of those were relaxed by a learned potential and then loosely by DFT, which in a few left the potential's cell as it was.", "In our tests the cohesive energies of 22 transition metals missed by 0.4 eV per atom on average, and a compound carries its elements' errors in proportion.", "A label such as In1 counts that element's sites, in the structure's order.", "The formation energy is relative to bcc Na, hcp Y (ferromagnetic in r²SCAN+rVV10, unlike the real metal; the moments lower that metal by about 40 meV per Y atom), fcc In and solid Br₂.", "Our list of phases has no other structure of this formula, so none was compared.", "The gap of a halide in r²SCAN+rVV10 is typically 25 to 35% too narrow, by our tests."], "structure": {"cell": {"a": 7.841, "c": 18.693}, "sites": [["Na", "3a", 0, 0, 0], ["Y", "3a", 0, 0, 0.4955], ["In", "3a", 0, 0, 0.2714], ["In", "3a", 0, 0, 0.7775], ["Br", "9b", -0.0003, 0.4178, 0.2401], ["Br", "9b", 0.0881, 0.7305, 0.071]], "relaxed_in": "r²SCAN+rVV10", "before_relaxation": {"source": "a calculated one from the Alexandria database", "space_group": "R3", "cell": {"a": 7.929, "c": 19.873}, "sites": [["Na", "3a", 0, 0, 0], ["Y", "3a", 0, 0, 0.4941], ["In", "3a", 0, 0, 0.2829], ["In", "3a", 0, 0, 0.7885], ["Br", "9b", 0.0036, 0.4173, 0.2368], ["Br", "9b", 0.0849, 0.7246, 0.0732]]}}, "values": {"formation_energy_eV_per_atom": -1.491, "energy_above_hull_meV_per_atom": 32, "cohesive_energy_eV_per_atom": 3.46, "band_gap_eV": 3.49, "gap_is_direct": true, "least_direct_gap_eV": 3.49, "density_g_per_cm3": 4.11, "volume_Å3_per_atom": 33.17, "magnetic_order": "none", "dimensions_of_bonding": 3, "is_polar": true, "nearest_neighbours_Å": {"Y–Br": 2.77, "Na–Br": 2.86, "In–Br": 3.3}, "neighbours": {"Na": "6 Br (3 at 2.86 and 3 at 2.93 Å) [NaBr₆ octahedron, angles 85 to 100°]", "Y": "6 Br (3 at 2.77 and 3 at 2.79 Å) [YBr₆ octahedron, angles 87 to 95°]", "In1": "6 Br at 3.33 Å", "In2": "6 Br (3 at 3.30 and 3 at 3.37 Å)", "Br1": "1 Y at 2.77 Å, 1 Na at 2.93 Å and 2 In at 3.33 and 3.37 Å", "Br2": "1 Y at 2.79 Å, 1 Na at 2.86 Å and 2 In at 3.30 and 3.33 Å"}, "lowest_mixture_of_other_formulas": [{"formula": "YIn2Br5", "space_group": "Pnma", "share_of_atoms": 0.8, "formation_energy_eV_per_atom": -1.453, "structure_is_from": "Alexandria"}, {"formula": "NaBr", "space_group": "Fm-3m", "share_of_atoms": 0.2, "formation_energy_eV_per_atom": -1.8, "structure_is_from": "the Materials Project"}], "energy_above_that_mixture_meV_per_atom": 32}, "notes_on_the_results": {"notes": ["Through its 6 Br, Na shares a face with 1 In, edges with 3 In, and corners with 6 Y and 3 In. Through its 6 Br, Y shares a face with 1 In, edges with 3 In, and corners with 6 Na and 3 In. Through its 6 Br, In1 shares a face with 1 Y, edges with 3 Na, and corners with 3 Y and 6 In (In–Br–In 108 to 114°). Through its 6 Br, In2 shares a face with 1 Na, edges with 3 Y, and corners with 3 Na and 6 In (In–Br–In 108 to 114°).", "No moments survive from a start with parallel spins.", "The band gap is direct, at the zone-boundary point k = (0, 0, 1.5). Here k is in the reciprocal axes of the conventional cell."], "on_the_method": {"known_error": "On compounds with a large volume per atom in our tests, it missed measured formation enthalpies by 0.06 eV per atom and volumes by 1.7% on average. Its competing phases and elements may have used any of our builds. Put on one zero, their energies agreed within 0.13 meV per atom in nine of ten, but about one magnetic run in fifty ended in another state."}}, "run_times": {"relaxation_and_ground_state": ["The learned potential PET-MAD, first guess at the structure, which DFT may not use (10 atoms): 16 s on 4 vCPUs (AMD EPYC).", "r²SCAN+rVV10 single point (10 atoms, 3×3×3 k-mesh, spin-polarised): 16 s on 4 vCPUs (Intel Xeon).", "r²SCAN+rVV10 relaxation (10 atoms, 3×3×3 k-mesh, 7 steps): 31 s on 4 vCPUs (Intel Xeon).", "r²SCAN+rVV10 relaxation (10 atoms, 5×5×5 k-mesh, 2 steps): 11 s on 16 vCPUs (Intel Xeon).", "r²SCAN+rVV10 single point with band energies (10 atoms, 3×3×3 k-mesh, bands at 47 k-points): 10 s on 16 vCPUs (Intel Xeon).", "r²SCAN+rVV10 single point with band energies (10 atoms, 3×3×3 k-mesh, bands at 3 k-points): 11 s on 4 vCPUs (Intel Xeon).", "Together these used 11 vCPU-minutes."]}}